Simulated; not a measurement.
{"title": "Diffusion of Cu through Hf, by vacancies", "series": ["Cu in elemental metals, on the host's site", "Guests in Hf, on the host's site"], "method": "Plane-wave PAW DFT in our DFT code, in a neutral periodic cell of the ideal crystal, of fixed size, at 0 K, with no zero-point energy or spin–orbit coupling. The learned potential PET-MAD-S 1.6 proposed starting structures, and gives none of the values. r²SCAN relaxed them with quicker settings: a 2×2×2 k-mesh, a smearing of 0.2 eV, coarser grids, larger cores for a host's late metals, and plane waves that fade out around 390 eV. r²SCAN's energies are single points at those structures, on a 5×5×5 mesh (interpolated from a coarser one) with that cutoff at 450 eV and a search for lower electronic and magnetic states, and are extrapolated from a smearing of 0.1 eV to none. PBEsol, RPBE and optB86b-vdW gave single points on the coarse mesh, with spin only where r²SCAN has moments and with those structures stretched to each one's own lattice, and take r²SCAN's correction for the mesh.", "search": "The potential found 8 forms and tried 50 paths between them. r²SCAN then made 9 relaxations, screened the saddles that could matter by single points, and made 4 climbing-image elastic bands, from bent starts. No saddle's vibrations were calculated. The search allows one vacancy, within 5.7 Å of the guest, and at most one host atom on a wrong site, so it leaves out clusters of vacancies. This is diffusion through the perfect lattice, while in a real film grain boundaries are often much faster.", "definitions": "The migration barrier is the highest saddle of the lowest path found on which the guest can travel without end, over the defect's lowest form. The pair has to travel as a whole, so the vacancy must also get round the guest, or leave it and come back. A binding energy is positive where the two attract. The activation energies are the highest saddle over the lone guest on its site, with and without the cost of making the vacancy, and hold at low temperature while few guests are paired. But where a vacancy costs less than the binding energy, most guests on these sites are paired in equilibrium, so the one with equilibrium vacancies counts from the pair, and equals the migration barrier. Clusters aren't allowed for. A guest that prefers another sort of site has to pay that difference too. A removed host atom joins the host. A relaxation volume is by how much the defect would swell the crystal at a fixed shape (which the bulk modulus also assumes), and directions are on the conventional cell's three axes.", "known_errors": "Against measurements, the main method's activation energies were 7% off on average (0.23 eV, and at worst 32% too low, for Pt in Pt) for self-diffusion in 9 metals, and 6% off on average (0.22 eV, and at worst 17% too high, for Al in Zr) for 14 solutes in Ni, W, Ti and Zr. Differences between guests in one host were off by 0.28 eV, which is 74% of their mean size, and 10 of the 11 over 0.3 eV had the right sign. That misses our mark for the differences. The barrier wasn't checked apart from the other terms. In tests, a final mesh 1.6 times as dense moved 9 barriers by 0.01 eV on average (0.4% of their size, and 0.03 eV at most), and 21 vacancies' formation energies by 0.03 eV on average (1.4% of their size, and 0.13 eV at most). Cells of twice the size moved 14 barriers by 0.09 eV on average (3.0% of their size, and 0.39 eV at most), and 12 vacancies' formation energies by 0.07 eV on average (2.3% of their size, and 0.29 eV at most). VASP in our DFT code's place moved 7 barriers by 0.01 eV on average (0.3% of their size, and 0.02 eV at most), and 4 vacancies' formation energies by 0.01 eV on average (0.3% of their size, and 0.02 eV at most). The search can miss a lower path or form. Of 53 routes that a test searched again, twice as hard and with other potentials, 4 ended with a saddle or a resting form over 0.1 eV lower, and 2 with one that much higher, by up to 23% of the barrier. Binding energies are less sure in proportion. The denser mesh moved 7 of them by 0.03 eV on average (9% of their size, and 0.06 eV at most), and the larger cells moved 10 by 0.04 eV (10%, and 0.14 eV at most).", "host": {"name": "Hf", "structure": "hexagonal close-packed", "space_group": "P6_3/mmc (194)", "r²SCAN lattice constants, Å": [3.199, 3.199, 5.047], "r²SCAN bulk modulus, GPa": 110, "supercell": "96 sites, at least 12.79 Å from their images"}, "values": {"migration barrier, eV": {"r²SCAN": 0.77, "PBEsol": 0.75, "RPBE": 0.65, "optB86b-vdW": 0.71}, "vacancy's formation energy, eV": {"r²SCAN": 2.52, "PBEsol": 2.35, "RPBE": 2.24, "optB86b-vdW": 2.32}, "activation energy with equilibrium vacancies, eV": {"r²SCAN": 3.24, "PBEsol": 3.08, "RPBE": 2.87, "optB86b-vdW": 3.0}, "binding energy of the lowest pair, eV": {"r²SCAN": 0.05, "PBEsol": 0.03, "RPBE": 0.03, "optB86b-vdW": 0.03}, "activation energy at a fixed concentration of vacancies, eV": {"r²SCAN": 0.72, "PBEsol": 0.73, "RPBE": 0.62, "optB86b-vdW": 0.68}, "r²SCAN binding energy of a pair 5.5 Å apart, partly with the quicker settings, eV": -0.04, "the path's highest hop that moves the guest": {"in which": "the guest moves 3.49 Å", "its top over the lowest pair, eV": {"r²SCAN": 0.77, "PBEsol": 0.75, "RPBE": 0.65, "optB86b-vdW": 0.71}}, "directions": "That barrier is for travel within the (0 0 1) plane or any equivalent. A vacancy that goes further than 5.7 Å from the guest wasn't tried, and might open more directions at that barrier.", "migration barrier in all three dimensions (an upper bound), eV": {"r²SCAN": 0.97, "PBEsol": 0.91, "RPBE": 0.82, "optB86b-vdW": 0.86}, "agreement": "r²SCAN, PBEsol, RPBE and optB86b-vdW put the migration barrier from 0.65 to 0.77 eV, a spread of 16% of r²SCAN's value."}, "rates": {"about": "Each is log₁₀ of a rate in s⁻¹, as ν exp(−E/kT) with that functional's energy. ν is 2.1 THz, the frequency in a sine-shaped well of the limiting hop's r²SCAN height, length and mass. That leaves out the entropy and the number of equivalent hops, which can add two or more decades, and an error of 0.1 eV is 0.75 decades at 400 °C.", "one pair's passages over the highest saddle": {"100 °C": {"r²SCAN": 1.9, "PBEsol": 2.1, "RPBE": 3.5, "optB86b-vdW": 2.8}, "400 °C": {"r²SCAN": 6.5, "PBEsol": 6.7, "RPBE": 7.4, "optB86b-vdW": 7.0}, "800 °C": {"r²SCAN": 8.7, "PBEsol": 8.8, "RPBE": 9.2, "optB86b-vdW": 9.0}}, "one guest atom's, with equilibrium vacancies": {"100 °C": {"r²SCAN": -31.5, "PBEsol": -29.3, "RPBE": -26.4, "optB86b-vdW": -28.2}, "400 °C": {"r²SCAN": -12.0, "PBEsol": -10.7, "RPBE": -9.1, "optB86b-vdW": -10.1}, "800 °C": {"r²SCAN": -2.9, "PBEsol": -2.1, "RPBE": -1.1, "optB86b-vdW": -1.8}}}, "the lowest form, in r²SCAN": {"form": "The guest is on a site of Hf, 0.09 Å from its centre. Empty site: Hf (3.2 Å from the guest).", "guest's nearest atoms' distances, Å": {"Hf": [3.0, 3.01, 3.02, 3.06, 3.06, 3.1, 3.1, 3.14, 3.15, 3.2, 3.21]}, "guest's moment, μB": 0.01, "relaxation volume, Å³": -18.5, "atoms around the guest (x y z from it, Å)": "Hf -1.51 -0.94 -2.42; Hf 0.06 1.79 -2.42; Hf 1.64 -0.94 -2.36; Hf -1.42 -0.99 2.52; Hf 0.15 1.74 2.52; Hf -3.10 0.01 0.08; Hf -1.55 2.69 0.08; Hf 1.55 -2.73 0.14; Hf 3.14 0.02 0.13; Hf -1.51 -2.82 0.04; Hf 1.69 2.73 0.04"}, "the highest saddle, in r²SCAN": {"on a hop in which": "the guest moves 3.49 Å", "guest's nearest atoms' distances, Å": {"Hf": [2.61, 2.78, 2.82, 3.01, 3.27, 3.27, 3.33, 3.33]}, "guest's moment, μB": 0.0, "relaxation volume, Å³": -14.6, "atoms around the guest (x y z from it, Å)": "Hf -0.01 2.61 0.04; Hf 0.00 -1.25 -2.49; Hf 0.00 -1.24 2.54; Hf 0.00 -3.01 0.03; Hf 1.59 1.53 -2.41; Hf -1.59 1.53 -2.41; Hf 1.59 1.54 2.49; Hf -1.60 1.54 2.49"}, "path": {"about": "Energies here are r²SCAN's with the quicker settings, over form A, which is the lowest with the final ones. These hops can be repeated without end, and each round advances the guest by 2.77 Å along [1 2 0] on average.", "forms": {"A": {"energy, eV": 0.0, "form": "The guest is on a site of Hf, 0.09 Å from its centre. Empty site: Hf (3.2 Å from the guest)."}, "B": {"energy, eV": 0.08, "form": "The guest is on a site of Hf, 0.17 Å from its centre. Empty site: Hf (3.3 Å from the guest)."}}, "hops": [{"from": "A", "to": "B", "in which": "an atom of Hf moves 2.97 Å", "top, eV": 0.61}, {"from": "B", "to": "B", "in which": "the guest moves 3.49 Å", "top, eV": 0.78}, {"from": "B", "to": "B", "in which": "an atom of Hf moves 2.88 Å", "top, eV": 0.51}, {"from": "B", "to": "A", "in which": "an atom of Hf moves 2.97 Å", "top, eV": 0.61}]}, "run_times": ["r²SCAN relaxation of the perfect supercell, in our DFT code (96 atoms): 105 s on 16 vCPUs (AMD EPYC).", "r²SCAN single points at the full cutoff, on the fine mesh with a search for lower electronic states, and on the coarse mesh, in our DFT code, 9 runs (95 to 96 atoms): 726 to 2,953 s each on 32 vCPUs (AMD EPYC).", "single points in PBEsol, RPBE, optB86b-vdW, in our DFT code, 3 runs (95 to 96 atoms): 351 to 683 s each on 8 vCPUs (AMD EPYC).", "relaxations of a reference crystal or molecule in each functional, in our DFT code, 4 runs (1 to 2 atoms): 7 to 24 s each on 8 vCPUs (AMD EPYC).", "a search for forms and paths with the learned potential PET-MAD-S 1.6, which only proposes structures (95 atoms): 470 s on 8 vCPUs (AMD EPYC).", "a stretch of the search for the lowest path, which is many r²SCAN relaxations and elastic bands, in our DFT code, 2 runs (95 atoms): 718 to 3,038 s each on 16 vCPUs (AMD EPYC).", "single points in PBEsol, RPBE, optB86b-vdW, in our DFT code (95 atoms): 5,151 s on 16 vCPUs (AMD EPYC).", "a search for single sites' forms with the learned potential PET-MAD-S 1.6, which only proposes structures, 2 runs (95 to 96 atoms): 82 to 109 s each on 4 vCPUs (AMD EPYC).", "r²SCAN relaxations of one site, in our DFT code, 2 runs (95 to 96 atoms): 188 to 364 s each on 8 vCPUs (AMD EPYC)."]}